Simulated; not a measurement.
{"molecule": "Nb(OMe)2", "what": "How dimethoxoniobium ionises, takes up an electron and breaks into ions, in the gas", "formula": "C2H6NbO2", "ligands": {"OMe": "methoxo"}, "about": "Each species is calculated as one molecule in vacuum, in its lowest form found. Molecules are chosen to fill series, and some have never been made.", "series": ["The ions of M(OMe)2, in the gas", "The ions of NbX2, in the gas", "The ions of Nb(OMe)ₙ, in the gas", "Ions by the loss of OMe from M(OMe)2, in the gas", "Ions by the loss of X from NbX2, in the gas", "Ions by the loss of OMe from Nb(OMe)ₙ, in the gas"], "method": {"program": "PySCF 2.15.1, with density fitting. Our own code converges most of its orbitals, by direct minimisation, moves the atoms, and does some of its sums in a faster order.", "structures": "Relaxed in ωB97X-D3(BJ) and def2-TZVP (def2-SVP on C and H past 12 atoms), with core potentials beyond Kr, and with diffuse s and p functions for an anion. Differences of its forces gave the harmonic vibrations. Hirshfeld's charges and spins rest on spherical, spin-restricted Hartree–Fock atoms in their ground configurations, with fractional fillings.", "search": "A neutral's shapes, conformers and spins were searched with the learned potential OrbMol-v2, and then with DFT. Each ion was relaxed in its likely spins, first in def2-SVP, from the neutral's structure, from forms that the potential proposed and, with up to 8 atoms, from stretched and bent ones. It's the lowest form that any start reached, even if its bonds changed. Other isomers weren't searched for, and may lie lower.", "energies": "Differences of single points on those structures, with all electrons and scalar relativity (X2C), in x2c-TZVPPall with diffuse s, p and d functions (on H, x2c-TZVPall with a diffuse s). Each electronic state is the lowest found in ωB97X-D3(BJ), and the other methods start from it. Open shells are unrestricted, and so is a singlet where that was found to lower it. The main method is ωB97M-V, whose VV10 term is added after convergence, and B2GP-PLYP is a double hybrid. Each species has the spin that is lowest in ωB97M-V, unless all three other functionals put another lower. PBE0, and r²SCAN more so, tend to spread a hole or an extra electron too widely, which makes such ions too stable. An anion counts only if it holds its electron, in ωB97M-V and at its own structure, since the energy of one that doesn't depends on the basis.", "CCSD(T)": "On BHandHLYP's determinant of the same state, in x2c-QZVPPall with diffuse s to f functions (on H, x2c-TZVPPall with diffuse s and p). The empty orbitals are cut to the natural ones with fillings over about 10⁻⁴, and MP2 adds the rest. The valence is correlated, with the outer core of groups 1 to 12 and the filled d shell of groups 13 and 14. It isn't extrapolated to a complete basis.", "shared_terms": "Every method's value includes the same spin–orbit shift, from two-component X2C with Boettger's screening, in a split-valence basis, with 30% exact and 70% non-collinear Slater exchange, whose spin part is scaled where a transition metal's spin would otherwise change. In tests that scaling itself lowered a state by up to 0.14 eV (2% of an ionisation energy), and which states had it isn't recorded. The shift can also miss much of a degenerate level's lowering, which matters most in small radicals of heavy metals. Adiabatic values and thresholds are for 0 K, with the same unscaled zero-point energies. Vertical ones have none. An affinity is positive where the anion lies below the neutral.", "neutrals_whose_search_was_refined_in_PBE0-D3(BJ)_in_dft": ["OCH3"]}, "checks_against_measurements": ["On 24 measured vertical ionisation energies of transition metals' compounds (d⁰ and d¹⁰ halides and oxides, metallocenes and two carbonyls), ωB97M-V is off by a mean of 0.22 eV (2.3%), which passes the limit of 5% that was set beforehand, as do its trends. It had no case like this one, so this counts as unchecked.", "On 23 measured adiabatic ionisation energies of transition metals' compounds (small oxides, carbonyls, Cp compounds and three monofluorides), ωB97M-V is off by a mean of 0.22 eV (2.9%), which passes the limit of 5% that was set beforehand, as do its trends. It had no case like this one, so this counts as unchecked.", "On 36 measured adiabatic electron affinities of transition metals' compounds (mostly oxides and carbonyls, with only two halides), ωB97M-V is off by a mean of 0.20 eV (9.8%), which passes the limit of 12% that was set beforehand, as do its trends. It had no case like this one, so this counts as unchecked.", "On 14 measured vertical detachment energies (two thirds of them of metal halides' closed-shell anions), ωB97M-V is off by a mean of 0.13 eV (2.7%), but that is too few to judge. It gave no value for 1 more. Its mean signed error is -2.0%, and its largest is 0.22 eV. Its differences between related molecules are 17% off, and 5 of the 5 that are clearly not zero have the right sign. The other methods' mean errors are PBE0-D3(BJ) 11.1% on 14, r²SCAN-D4 15.0% on 14, B2GP-PLYP-D3(BJ) 5.4% on 14, CCSD(T) 1.2% on 14.", "On 16 measured thresholds of dissociative ionisation (of halomethanes, three hydrides and three carbonyls), ωB97M-V is off by a mean of 0.25 eV (2.1%), which passes the limit of 3% that was set beforehand, as do its trends. It had no case like this one, so this counts as unchecked.", "Vertical affinities and the other thresholds have no check of their own."], "check_of_the_search": "120 of these molecules, of up to 25 atoms, were drawn at random and calculated again from other starts, with twice the search. Of 63 main-group ones, 59 kept their ionisation energies and adiabatic affinity within 0.05 eV (about 0.5% of an ionisation energy), and in 1 a value changed by over 0.2 eV or only one search found the ion. Of 57 with a transition metal, 54 kept their ionisation energies and adiabatic affinity within 0.05 eV (about 0.5% of an ionisation energy), and in none a value changed by over 0.2 eV or only one search found the ion.", "check_in_a_second_code": "Psi4 1.11 repeated ωB97M-V's single points for 56 small molecules drawn at random, from its own first guess and with no search for the electronic state. Of 99 adiabatic ionisation energies and affinities, 88 agree within 0.02 eV (about 0.2% of an ionisation energy, or 1% of an affinity), and 9 differ by over 0.1 eV. In 8 of those Psi4's total energies are the higher, as they would be if it stopped in a higher state. The median difference is 0.3 meV. ", "doubts": ["Some of these results are doubtful; see the notes after them."], "ionisation": {"vertical_ionisation_energy": {"eV": {"ωB97M-V": 6.65, "PBE0-D3(BJ)": 6.82, "r²SCAN-D4": 7.01, "B2GP-PLYP-D3(BJ)": 6.73, "CCSD(T)": 6.87}, "agreement": "They agree on its sign, and span 0.36 eV (5% of ωB97M-V's).", "of_which_eV": {"spin–orbit": 0.0}}, "adiabatic_ionisation_energy": {"eV": {"ωB97M-V": 6.58, "PBE0-D3(BJ)": 6.76, "r²SCAN-D4": 6.97, "B2GP-PLYP-D3(BJ)": 6.66, "CCSD(T)": 6.8}, "agreement": "They agree on its sign, and span 0.39 eV (6% of ωB97M-V's).", "of_which_eV": {"zero-point": 0.02, "spin–orbit": 0.0}}, "the_ion's_relaxation_from_the_neutral's_structure_in_ωB97M-V_eV": -0.09, "the_orbital_that_is_emptied_in_ωB97M-V": {"percent_on": {"Nb 5s": 58, "Nb 4d": 37}, "rms_radius_Å": 1.8, "without_that_electron_it_is_a": "triplet"}}, "attachment": {"vertical_electron_affinity": {"eV": {"ωB97M-V": 0.51, "PBE0-D3(BJ)": 0.26, "r²SCAN-D4": 0.21, "B2GP-PLYP-D3(BJ)": 0.35, "CCSD(T)": 0.5}, "agreement": "They agree on its sign, and span 0.30 eV (59% of ωB97M-V's).", "of_which_eV": {"spin–orbit": 0.0}}, "adiabatic_electron_affinity": {"eV": {"ωB97M-V": 0.57, "PBE0-D3(BJ)": 0.31, "r²SCAN-D4": 0.25, "B2GP-PLYP-D3(BJ)": 0.4, "CCSD(T)": 0.54}, "agreement": "They agree on its sign, and span 0.32 eV (56% of ωB97M-V's).", "of_which_eV": {"zero-point": 0.04, "spin–orbit": 0.0}}, "anion's_vertical_detachment_energy": {"eV": {"ωB97M-V": 0.56, "PBE0-D3(BJ)": 0.31, "r²SCAN-D4": 0.24, "B2GP-PLYP-D3(BJ)": 0.4, "CCSD(T)": 0.55}, "agreement": "They agree on its sign, and span 0.32 eV (57% of ωB97M-V's).", "of_which_eV": {"spin–orbit": 0.0}}, "the_ion's_relaxation_from_the_neutral's_structure_in_ωB97M-V_eV": -0.02, "the_extra_electron's_orbital_in_the_relaxed_anion_in_ωB97M-V": {"percent_on": {"Nb 5s": 72, "Nb 4d": 23, "beyond the free atoms' filled and partly filled shells": 5}, "rms_radius_Å": 2.7, "without_that_electron_it_is_a": "quartet"}}, "breaking": {"a_threshold_is": "The least energy that an electron has to bring, for two parts at rest in their lowest forms. An ion can appear later than that, since no barrier or rate of breaking is calculated, and attachment happens only at the molecule's resonances, which aren't calculated either. A negative threshold means that the step gives out energy. To break a bond into neutrals or an ion pair, an electron usually has to excite the molecule first, which can take several eV more than the energy given. Only the breaks that are listed were calculated, and another, such as one within a ligand or the loss of H2 or HX, may need less.", "breaks": [{"parts": [{"species": "Nb(OMe)", "name": "methoxoniobium", "spins": {"Nb(OMe)": "quintet", "Nb(OMe)⁺": "quartet", "Nb(OMe)⁻": "quartet"}, "in_ωB97M-V_eV": {"adiabatic ionisation energy": 6.07, "adiabatic electron affinity": 0.7}}, {"species": "OCH3", "name": "methoxy radical", "spins": {"OCH3": "doublet", "OCH3⁺": "singlet", "OCH3⁻": "singlet"}, "in_ωB97M-V_eV": {"adiabatic ionisation energy, to OCH3⁺ (rearranged)": 7.17, "adiabatic electron affinity": 1.46}, "notes": ["OCH3⁺ has 1 stretched or broken C–H bond (1.89 Å) and 1 new O–H contact at a bonding distance (0.98 Å).", "In the search's def2-SVP, the lowest form with the neutral's bonds is a triplet 3.5 eV higher, which may not be a minimum."]}], "thresholds": [{"bond dissociation energy at 0 K": "Nb(OMe)2 → Nb(OMe) + OCH3", "eV": {"ωB97M-V": 5.12, "PBE0-D3(BJ)": 4.99, "r²SCAN-D4": 4.95, "B2GP-PLYP-D3(BJ)": 5.37, "CCSD(T)": 5.39}, "agreement": "They agree on its sign, and span 0.44 eV (9% of ωB97M-V's).", "of_which_eV": {"zero-point": -0.15, "spin–orbit": 0.0}}, {"dissociative ionisation": "e⁻ + Nb(OMe)2 → Nb(OMe)⁺ + OCH3 + 2 e⁻", "eV": {"ωB97M-V": 11.19, "PBE0-D3(BJ)": 11.16, "r²SCAN-D4": 11.15, "B2GP-PLYP-D3(BJ)": 11.35, "CCSD(T)": 11.43}, "agreement": "They agree on its sign, and span 0.28 eV (3% of ωB97M-V's).", "of_which_eV": {"zero-point": -0.13, "spin–orbit": 0.0}, "dissociation_energy_of_Nb(OMe)2⁺_into_these_in_ωB97M-V_eV": 4.61}, {"dissociative ionisation": "e⁻ + Nb(OMe)2 → Nb(OMe) + OCH3⁺ (rearranged) + 2 e⁻", "eV": {"ωB97M-V": 12.3, "PBE0-D3(BJ)": 12.35, "r²SCAN-D4": 12.39, "B2GP-PLYP-D3(BJ)": 12.55, "CCSD(T)": 12.54}, "agreement": "They agree on its sign, and span 0.25 eV (2% of ωB97M-V's).", "of_which_eV": {"zero-point": -0.04, "spin–orbit": 0.0}, "dissociation_energy_of_Nb(OMe)2⁺_into_these_in_ωB97M-V_eV": 5.72}, {"dissociative attachment": "e⁻ + Nb(OMe)2 → Nb(OMe)⁻ + OCH3", "eV": {"ωB97M-V": 4.42, "PBE0-D3(BJ)": 4.49, "r²SCAN-D4": 4.48, "B2GP-PLYP-D3(BJ)": 4.76, "CCSD(T)": 4.57}, "agreement": "They agree on its sign, and span 0.34 eV (8% of ωB97M-V's).", "of_which_eV": {"zero-point": -0.17, "spin–orbit": -0.01}, "dissociation_energy_of_Nb(OMe)2⁻_into_these_in_ωB97M-V_eV": 4.99}, {"dissociative attachment": "e⁻ + Nb(OMe)2 → Nb(OMe) + OCH3⁻", "eV": {"ωB97M-V": 3.66, "PBE0-D3(BJ)": 3.61, "r²SCAN-D4": 3.56, "B2GP-PLYP-D3(BJ)": 3.87, "CCSD(T)": 3.85}, "agreement": "They agree on its sign, and span 0.31 eV (8% of ωB97M-V's).", "of_which_eV": {"zero-point": -0.18, "spin–orbit": 0.0}, "dissociation_energy_of_Nb(OMe)2⁻_into_these_in_ωB97M-V_eV": 4.23}, {"ion pair": "e⁻ + Nb(OMe)2 → Nb(OMe)⁺ + OCH3⁻ + e⁻", "eV": {"ωB97M-V": 9.73, "PBE0-D3(BJ)": 9.79, "r²SCAN-D4": 9.77, "B2GP-PLYP-D3(BJ)": 9.85, "CCSD(T)": 9.89}, "agreement": "They agree on its sign, and span 0.16 eV (2% of ωB97M-V's).", "of_which_eV": {"zero-point": -0.16, "spin–orbit": 0.0}}]}], "notes": ["In ωB97M-V the lowest dissociative ionisation here is e⁻ + Nb(OMe)2 → Nb(OMe)⁺ + OCH3 + 2 e⁻, at 11.19 eV. It's the lowest in the other methods too.", "In ωB97M-V the lowest dissociative attachment here is e⁻ + Nb(OMe)2 → Nb(OMe) + OCH3⁻, at 3.66 eV. It's the lowest in the other methods too."]}, "structures": [{"species": "Nb(OMe)2", "spin": "quartet", "⟨S²⟩_in_ωB97M-V": 3.76, "spins_relaxed": ["doublet", "quartet"], "electronic_energies_of_other_low_spins_over_this_one_eV": {"doublet": {"ωB97M-V": 0.44, "PBE0-D3(BJ)": 0.56, "r²SCAN-D4": 0.44, "B2GP-PLYP-D3(BJ)": 0.49, "note": "This is a mixture of spins (⟨S²⟩ is 1.59 in ωB97M-V), so the pure doublet's gap may differ much."}}, "starts_relaxed": {"by the learned potential": 38, "by DFT": 3}, "in_ωB97X-D3(BJ)": {"parts": [{"part": "Nb", "count": 1, "Hirshfeld_charge_e": 0.46, "Hirshfeld_spin": 2.95}, {"part": "OMe", "count": 2, "distances_Å": {"Nb–O": 1.89}, "Hirshfeld_charge_e": -0.23, "Hirshfeld_spin": 0.02}], "angles_degrees": {"O–Nb–O": [180]}, "zero_point_energy_eV": 2.266, "atoms_Å": "Nb 0.000 0.000 0.000; C 0.018 -3.050 -1.224; O 0.014 -1.752 -0.708; H -0.582 -3.713 -0.592; H -0.401 -3.059 -2.236; H 1.041 -3.439 -1.266; C -0.044 3.040 1.250; O -0.022 1.749 0.717; H 0.298 3.765 0.503; H 0.613 3.101 2.123; H -1.060 3.307 1.557"}}, {"species": "Nb(OMe)2⁺", "spin": "triplet", "⟨S²⟩_in_ωB97M-V": 2.01, "spins_relaxed": ["singlet", "triplet"], "electronic_energies_of_other_low_spins_over_this_one_eV": {"singlet": {"ωB97M-V": 0.34, "PBE0-D3(BJ)": 0.28, "r²SCAN-D4": 0.07, "B2GP-PLYP-D3(BJ)": 0.24, "note": "This is a mixture of spins (⟨S²⟩ is 1.00 in ωB97M-V), so the pure singlet's gap may differ much. It's probably about twice as large."}}, "starts_relaxed": {"by the learned potential": 44, "by DFT": 4}, "in_ωB97X-D3(BJ)": {"parts": [{"part": "Nb", "count": 1, "Hirshfeld_charge_e": 1.13, "Hirshfeld_spin": 2.02}, {"part": "OMe", "count": 2, "distances_Å": {"Nb–O": 1.847}, "Hirshfeld_charge_e": -0.06, "Hirshfeld_spin": -0.01}], "angles_degrees": {"O–Nb–O": [180]}, "zero_point_energy_eV": 2.289, "atoms_Å": "Nb 0.000 0.000 0.000; C 0.030 -3.040 -1.212; O 0.017 -1.714 -0.687; H -0.532 -3.690 -0.542; H -0.431 -3.032 -2.200; H 1.063 -3.381 -1.284; C -0.032 3.028 1.240; O -0.018 1.709 0.699; H 0.356 3.721 0.493; H 0.596 3.050 2.131; H -1.057 3.293 1.499"}}, {"species": "Nb(OMe)2⁻", "spin": "triplet", "⟨S²⟩_in_ωB97M-V": 2.05, "spins_relaxed": ["singlet", "triplet", "quintet"], "electronic_energies_of_other_low_spins_over_this_one_eV": {"singlet": {"ωB97M-V": 0.38, "PBE0-D3(BJ)": 0.27, "r²SCAN-D4": 0.07, "B2GP-PLYP-D3(BJ)": 0.2, "note": "This is a mixture of spins (⟨S²⟩ is 1.00 in ωB97M-V), so the pure singlet's gap may differ much. It's probably about twice as large."}}, "starts_relaxed": {"by the learned potential": 60, "by DFT": 6}, "in_ωB97X-D3(BJ)": {"parts": [{"part": "Nb", "count": 1, "Hirshfeld_charge_e": -0.23, "Hirshfeld_spin": 2.02}, {"part": "OMe", "count": 2, "distances_Å": {"Nb–O": 1.914}, "Hirshfeld_charge_e": -0.39, "Hirshfeld_spin": -0.01}], "angles_degrees": {"O–Nb–O": [180]}, "zero_point_energy_eV": 2.23, "atoms_Å": "Nb 0.000 0.000 0.000; C -0.348 -2.889 -1.540; O -0.203 -1.679 -0.896; H 0.631 -3.321 -1.798; H -0.878 -3.614 -0.906; H -0.921 -2.776 -2.472; C 0.369 2.893 1.529; O 0.210 1.681 0.891; H 1.342 3.343 1.286; H 0.318 2.773 2.622; H -0.416 3.605 1.232"}}], "notes_on_the_results": {"doubts": ["In the reference determinant of B2GP-PLYP-D3(BJ), Nb(OMe)2⁻ is a mixture of spins (⟨S²⟩ is 2.31, against 2.00 for a pure triplet), which makes B2GP-PLYP-D3(BJ) less sure.", "In the reference determinant of CCSD(T), Nb(OMe)2⁻ at the neutral's structure is a mixture of spins (⟨S²⟩ is 2.17, against 2.00 for a pure triplet), which makes CCSD(T) and B2GP-PLYP-D3(BJ) less sure."]}, "run_times": ["search over shapes, conformers and spins, with the learned potential OrbMol-v2, 2 runs (6 to 11 atoms): 22 to 34 s each on 4 vCPUs (AMD EPYC).", "ωB97X-D3(BJ) relaxations of a neutral species, with its vibrations, and its single points in four functionals and with spin–orbit coupling, and its ions at that structure, its Hartree–Fock orbitals and its dipole in small fields, in PySCF (11 atoms): 637 s on 8 vCPUs (AMD EPYC).", "CCSD(T) in a quadruple-zeta basis, in PySCF, 6 runs (11 atoms): 906 to 2,570 s each on 16 vCPUs (AMD EPYC, Intel Xeon).", "search over the ions' shapes, conformers and spins, with the learned potential OrbMol-v2, 3 runs (5 to 11 atoms): 22 to 51 s each on 4 vCPUs (AMD EPYC).", "ωB97X-D3(BJ) relaxations of a cation, with its vibrations, and its single points in four functionals and with spin–orbit coupling, in PySCF (11 atoms): 774 s on 8 vCPUs (AMD EPYC).", "ωB97X-D3(BJ) relaxations of an anion, with its vibrations, and its single points in four functionals and with spin–orbit coupling, in PySCF (11 atoms): 780 s on 8 vCPUs (AMD EPYC).", "ωB97X-D3(BJ) relaxations of a neutral species, with its vibrations, and its single points in four functionals and with spin–orbit coupling, and its ions at that structure, its Hartree–Fock orbitals and its dipole in small fields, in PySCF, 2 runs (5 to 6 atoms): 64 to 1,061 s each on 4 vCPUs (AMD EPYC).", "CCSD(T) in a quadruple-zeta basis, in PySCF, 3 runs (6 atoms): 139 to 875 s each on 8 vCPUs (AMD EPYC).", "ωB97X-D3(BJ) relaxations of a cation, with its vibrations, and its single points in four functionals and with spin–orbit coupling, in PySCF, 2 runs (5 to 6 atoms): 71 to 237 s each on 4 vCPUs (AMD EPYC).", "ωB97X-D3(BJ) relaxations of an anion, with its vibrations, and its single points in four functionals and with spin–orbit coupling, in PySCF, 2 runs (5 to 6 atoms): 70 to 459 s each on 4 vCPUs (AMD EPYC).", "CCSD(T) in a quadruple-zeta basis, in PySCF, 3 runs (5 atoms): 11 to 30 s each on 4 vCPUs (AMD EPYC)."]}